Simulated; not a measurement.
{"property": "XPS core-level shifts at a defect", "host": "4H-SiC", "formula": "SiC", "space_group": "P6_3mc", "defect": "As on a site of Si next to an interstitial H", "symbol": "As_Si–H_i(0)", "charge": 0, "series": ["Core-level shifts of As in 4H-SiC", "Core-level shifts of the host's atoms around a guest on a site of Si next to an interstitial H in 4H-SiC"], "method": "Every value is calculated by DFT, and not measured, in the plane-wave PAW program VASP 6.6.1. The cell has 160 sites, on a lattice from r²SCAN in our DFT code, with one mean-value k-point, a cutoff of 410 eV and the PAW files As_GW, C, H and Si_GW. The start is the lowest state of this charge in an earlier search of many sites, shapes and spins, in r²SCAN and HSE06. Its relaxation is in the meta-GGA r²SCAN, as a closed shell. That state's bonds, charges and core levels are used to choose at most three atoms, within 5.5 Å of the defect. On that structure, r²SCAN, the screened hybrid HSE06 and the GGA PBEsol give each one's binding energy as the difference of two total energies (ΔSCF), without and with a whole core hole. Its electron leaves the cell, the valence electrons relax, and the atoms and the other core electrons are held. The hole has no spin, and there is no spin–orbit coupling. Such an energy holds a constant of the PAW file, so only its shift is given, from a reference in the same supercell. Our own code aligns each cell with the perfect one by its far atoms' core levels, and takes out the potential of a charged defect's images, as Kumagai and Oba's point charges (Phys. Rev. B 89, 195205) in the crystal's calculated static permittivity. Bader charges are from critic2, with the smooth valence density summed in the whole density's basins, so they can differ from all-electron ones. The warm-ups start from neutral atoms' density, which in a charged cell draws a harmless warning from VASP's mixer (BRMIX).", "definitions": "A positive shift is to a higher binding energy. It's that between two peaks of one sample, with one Fermi level, in the limit of few defects. A defect that moves the Fermi level also moves all the peaks together, which isn't counted. A charged defect's own potential is counted, with no screening by free carriers or by a nearby defect of the other sign. The initial-state part is from the Kohn–Sham core level in the ground state, and the screening part is the rest, which is negative where the electrons screen the hole better than at the reference. The final state is the one that an SCF with a closed shell reached, and there are no satellites, widths or intensities. Few atoms lie beside a dilute defect, so a shift doesn't show that its peak could be seen. A small v is a vacancy.", "lab_check": "This method missed its lab check, whose mark was a mean miss of 25%. On 36 shifts of a host's atom with one or two known bonds changed, r²SCAN's mean miss was 0.63 eV, or 56% of the measured shifts' mean size (59% in HSE06 and 52% in PBEsol). Of the 34 that were measured at 0.3 eV or more, it gave 33 the right sign and 1 almost no shift, but it gave the smaller shift of Si–H in silicon the wrong sign. All are lines of O, C, Si, Ge or As, so no metal's line was checked, and none was measured at a lone defect in a bulk crystal. They are of the same bond at a surface, at an interface or in a film, where its strain, screening and charge differ. Our shift was too large in 13 of the 14 where our defect was charged (mostly O–H), and too small in 15 of the 22 where it was neutral. On 6 shifts between two forms of a guest, mostly in heavily doped or implanted samples, r²SCAN's mean miss was 2.55 eV (89%), with every sign right. Most of that miss is from two shifts in SiO₂ between forms of opposite charge, which it made about 2.5 times too large.", "known_error": "In our tests in r²SCAN, a cell about twice as large moved 35 shifts at 16 charged defects by a mean 0.02 eV (1.5% of their mean size) and at most 0.08, and 12 shifts at 6 neutral ones by a mean 0.04 eV (6%) and at most 0.15, at a deep defect in silicon. A cutoff of 600 eV with harder PAW files for the light elements moved 20 shifts by a mean 0.01 eV (0.7%). Like atoms' core levels in the perfect cells differ by up to 0.04 eV, and mostly by under 0.01, so a shift of under 0.1 eV means little. Searching 61 defects again, with three times the random moves, found a lower state at 7 of their 183 stable charges (4%).", "notes": ["H has no core level.", "This PAW file for As freezes the shallow 3d shell that holds the hole, which can put its shifts off, above all beside O or F. "], "lines": [{"line": "As 3d", "atom": "As1", "which": "the defect's own As", "neighbours_in_r²SCAN": "1 H at 1.89 Å and 4 C at 1.93 to 1.96 Å", "Bader_charge_in_r²SCAN_e": 1.37, "against": "the line of As_Si(+1) in the same crystal", "shift_eV": {"r²SCAN": -0.69, "HSE06": -0.69, "PBEsol": -0.68}, "agreement_between_methods": "The three methods agree on the sign. They span 0.01 eV, or 1% of their mean size.", "parts_in_r²SCAN_eV": {"initial_state": -0.6, "screening": -0.09}, "alignment_and_images_included_in_r²SCAN_eV": -0.32, "reference_sites_in_r²SCAN": [{"neighbours": "4 C at 1.92 Å", "Bader_charge_e": 1.34}]}, {"line": "C 1s", "atom": "C7", "which": "the C whose bonds the defect changes most, or one of several such, which is on or near a site of its own, 1.9 Å from the nearest part of the defect", "neighbours_in_r²SCAN": "3 Si at 1.88 to 1.91 Å and 1 As at 1.93 Å", "Bader_charge_in_r²SCAN_e": -2.24, "against": "the line of C on the same kind of site in the perfect crystal", "shift_eV": {"r²SCAN": 0.52, "HSE06": 0.53, "PBEsol": 0.5}, "shift_from_the_mean_line_of_all_its_sites_eV": {"r²SCAN": 0.49, "HSE06": 0.51, "PBEsol": 0.47}, "agreement_between_methods": "The three methods agree on the sign. They span 0.03 eV, or 6% of their mean size.", "parts_in_r²SCAN_eV": {"initial_state": 0.68, "screening": -0.16}, "alignment_and_images_included_in_r²SCAN_eV": 0.02, "reference_sites_in_r²SCAN": [{"is_this_atom's": true, "share": 0.5, "neighbours": "4 Si at 1.88 to 1.90 Å", "Bader_charge_e": -2.73, "shift_from_the_mean_eV": -0.03}, {"share": 0.5, "neighbours": "4 Si at 1.89 Å", "Bader_charge_e": -2.73, "shift_from_the_mean_eV": 0.03}]}, {"line": "C 1s", "atom": "C10", "which": "of the C at and around the defect, the one with the largest negative initial-state shift, which is on or near a site of its own, 2.2 Å from the nearest part of the defect", "neighbours_in_r²SCAN": "4 Si at 1.86 to 1.89 Å", "Bader_charge_in_r²SCAN_e": -2.72, "against": "the line of C on the same kind of site in the perfect crystal", "shift_eV": {"r²SCAN": -0.24, "HSE06": -0.24, "PBEsol": -0.21}, "shift_from_the_mean_line_of_all_its_sites_eV": {"r²SCAN": -0.22, "HSE06": -0.22, "PBEsol": -0.18}, "agreement_between_methods": "The three methods agree on the sign. They span 0.03 eV, or 13% of their mean size.", "parts_in_r²SCAN_eV": {"initial_state": -0.21, "screening": -0.03}, "alignment_and_images_included_in_r²SCAN_eV": 0.02, "reference_sites_in_r²SCAN": [{"share": 0.5, "neighbours": "4 Si at 1.88 to 1.90 Å", "Bader_charge_e": -2.73, "shift_from_the_mean_eV": -0.03}, {"is_this_atom's": true, "share": 0.5, "neighbours": "4 Si at 1.89 Å", "Bader_charge_e": -2.73, "shift_from_the_mean_eV": 0.03}]}], "structure_in_r²SCAN": {"shape": "One As lies on a 4-fold site of Si, with 1 H at 1.89 Å and 4 C at 1.93 to 1.96 Å. One H lies between the sites, with 3 Si at 1.79 to 1.81 Å and 1 As at 1.89 Å. Those two atoms are 1.89 Å apart. The site of Si that holds As is of kind 1 of 2, which has 4 C at 1.88 to 1.89 Å in the perfect crystal.", "largest_force_eV_per_Å": 0.03, "triplet_above_the_closed_shell_at_this_structure_and_k_point_eV": 2.79, "nearest_and_most_shifted_atoms": {"columns": "atom, x, y and z (Å from the defect's middle), Bader charge (e), and initial-state shift (eV; As 3d, C 1s and Si 2p) from its own site in the perfect crystal, or for one of the defect's own atoms from its reference", "rows": ["As1 0.001 -0.888 -0.320 +1.37 -0.60", "H2 -0.001 0.888 0.321 -0.68 –", "Si3 0.000 0.878 2.110 +2.74 +0.00", "Si4 -1.478 1.730 -0.305 +2.74 +0.00", "Si5 1.479 1.732 -0.303 +2.74 +0.01", "C6 1.598 -0.043 -1.004 -2.24 +0.68", "C7 -1.598 -0.045 -1.005 -2.24 +0.68", "C8 0.001 -0.971 1.612 -2.25 +0.65", "C9 0.002 -2.740 -0.976 -2.31 +0.61", "C10 -1.583 1.767 1.584 -2.72 -0.21", "C11 1.584 1.769 1.586 -2.72 -0.21", "C12 0.000 2.676 -1.000 -2.72 -0.20", "Si13 3.108 -0.942 -0.339 +2.75 +0.06", "Si14 -1.562 -1.836 2.196 +2.74 +0.06", "Si15 1.560 -1.837 2.199 +2.74 +0.05", "Si16 -3.109 -0.943 -0.341 +2.75 +0.06", "C17 -0.001 0.850 4.050 -2.72 -0.16"]}, "references": {"As_Si(+1)": "One As lies on a 4-fold site of Si, with 4 C at 1.92 Å. The site of Si that holds As is of kind 1 of 2, which has 4 C at 1.88 to 1.89 Å in the perfect crystal."}, "primitive_cell_Å": ["3.0779 0.0000 0.0000", "-1.5390 2.6655 0.0000", "0.0000 0.0000 10.0772"], "supercell_matrix": [[0, 4, 0], [2, -1, -1], [-5, -2, 0]], "nearest_image_Å": 12.3}, "run_times": ["r²SCAN relaxation in VASP, with core levels and a triplet's single point, 2 runs (160 to 161 atoms): 377 to 716 s each on 16 vCPUs (AMD EPYC).", "r²SCAN relaxation of the perfect cell in VASP, with core levels and Bader charges (160 atoms): 369 s on 16 vCPUs (AMD EPYC).", "r²SCAN single point in VASP, and its Bader charges in critic2, 3 runs (160 to 161 atoms): 196 to 277 s each on 16 vCPUs (AMD EPYC, Intel Xeon).", "r²SCAN single points without a core hole and with each, in VASP, from a semilocal warm-up, 3 runs (160 to 161 atoms): 410 to 910 s each on 16 vCPUs (AMD EPYC).", "HSE06 single point without a core hole, in VASP, from a semilocal warm-up, 3 runs (160 to 161 atoms): 331 to 651 s each on 16 vCPUs (AMD EPYC, Intel Xeon).", "HSE06 single point with a core hole, in VASP, from a semilocal warm-up, 6 runs (160 to 161 atoms): 355 to 765 s each on 16 vCPUs (AMD EPYC).", "PBEsol single points without a core hole and with each, in VASP, from a semilocal warm-up, 3 runs (160 to 161 atoms): 249 to 450 s each on 16 vCPUs (AMD EPYC, Intel Xeon).", "PBEsol single point without a core hole, in VASP, from a semilocal warm-up (160 atoms): 72 s on 16 vCPUs (AMD EPYC)."]}